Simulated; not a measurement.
{"formula": "BaF2", "space_group": "Fm-3m", "property": "point defect", "of": {"defect": "interstitial Cu"}, "method": {"name": "r²SCAN supercell at one k-point, searched from several starting structures in PBEsol, corrected for its size, and set against HSE06's band edges", "program": "VASP 6.6.1, with our DFT code for the band edges and the permittivity, and pydefect 0.10.1 for the correction", "known_error": "Twenty-nine levels of Ti to Cu, nearly all in tetrahedral semiconductors, were 0.2 eV from measured ones on average, but both in gaps of over 3.5 eV were 0.8 too high; formation energies were 0.5 eV off for Schottky and Frenkel pairs, nearly all in halides, and a like calculation of neutral oxygen vacancies was 0.8 eV off."}, "notes": ["Charges from +3 to −1 were calculated, in a supercell of 48 atoms whose images lie 10.7 Å apart. There, at one mean-value k-point, away from Γ, VASP relaxed eleven defect structures with PBEsol, and then, with r²SCAN, the best at each charge that the defect held. A relaxation stops, often at its first step in the second functional, once it is predicted to gain under 4 meV more in the first or 8 meV in the second, and that gain is counted. One that runs out of steps may have up to 50 meV left. The size correction (after Kumagai and Oba) uses a static permittivity of 7.7.", "Where Cu has a partly filled d or f shell, its levels are less sure, since r²SCAN misplaces such a shell.", "The remaining notes are on the crystal's structure and ground state.", "The gap of a halide in r²SCAN is typically 25 to 35% too narrow, by our tests."], "caution": "Some of these results are doubtful; see the notes after them.", "structure": {"cell": {"a": 6.194}, "sites": [["Ba", "4a", 0, 0, 0], ["F", "8c", 0.25, 0.25, 0.25]], "relaxed_in": "r²SCAN", "starting_structure": "a measured one from the Crystallography Open Database"}, "values": {"host_band_gap_eV": 8.77, "stable_charges": [2, 1, 0, -1], "transition_levels": [{"charges": "+2/+1", "above_valence_band_eV": 3.04, "below_conduction_band_eV": 5.73}, {"charges": "+1/0", "above_valence_band_eV": 6.1, "below_conduction_band_eV": 2.67}, {"charges": "0/-1", "above_valence_band_eV": 6.53, "below_conduction_band_eV": 2.24}], "formation_energy_with_fermi_level_at_valence_band_top_eV": {"+3": -4.83, "+2": -4.97, "+1": -1.93, "0": 4.17, "-1": 10.69}, "formation_energy_with_fermi_level_in_mid_gap_eV": 2.45, "growth_for_these_energies": {"favours_the_defect": "most", "chemical_potentials_from_elements_at_0_K_eV": {"Cu": 0.0}, "in_equilibrium_with": ["elemental Cu"]}, "unpaired_electrons": {"+2": 1, "+1": 0, "0": 1, "-1": 0}, "capture_of_a_carrier": {"charge_before": 2, "captures": "electron", "zero_phonon_line_eV": 5.73, "relaxation_energy_eV": 2.07, "mean_phonon_energy_meV": 47, "huang_rhys_factor": 43.7, "classical_barrier_to_nonradiative_capture_eV": 1.62, "emission_peak_if_radiative_eV": 3.66, "emission_width_at_300_K_eV": 0.87}}, "ground_state": {"method": "r²SCAN", "program": "our DFT code", "energy_above_hull_meV_per_atom": 0, "magnetic_order": "none"}, "notes_on_the_results": {"notes": ["Aligned by the mean electrostatic potential, HSE06's valence-band top lies 1.02 eV below r²SCAN's, and its conduction-band bottom 0.39 eV above r²SCAN's, whose gap is 7.35 eV with the supercell's settings. Unless it is said below, a deep level stays put while those edges move, so its depth changes by that edge's shift.", "At a charge of +1, it has 4 F at 2.14 to 2.21 Å. At a charge of 0, with one unpaired electron and 57% of the atoms' spin on one Cu, it has 8 F at 2.62 to 2.83 Å and 5 Ba at 3.08 to 3.16 Å. At a charge of +2, with one unpaired electron and 70% of the atoms' spin on one Cu, it has 4 F at 1.89 Å. At a charge of −1, it has 8 F at 2.82 to 2.85 Å and 6 Ba at 3.06 Å.", "At a charge of +3 it or the atoms near it can rearrange, but the best such structure that was found misses being stable by 0.13 eV where it comes nearest: it has 4 F at 1.81 Å, and 4 F atoms have moved 0.9 Å towards it.", "At a charge of +2 the defect can capture an electron from the conduction-band bottom, which frees 5.73 eV. The atoms then move, by 5.7 amu^½ Å in mass-weighted distance, and give 2.07 eV to phonons, so the emission peaks at 3.66 eV. Of that relaxation, 0.69 eV is the correction for the cell's size, mostly for the ions' polarisation beyond it. The motion and its forces are only those within the cell. By the forces that set off that motion, the phonons' mean energy is 47 meV, and so the Huang–Rhys factor is 44. That makes the band 0.74 eV wide at half its height in the cold, and 0.87 eV at 300 K. The two states' parabolas cross 1.6 eV up, which is the classical barrier to capture without light. Any error in HSE06's gap passes into these energies. Stiff modes rule the phonons' mean energy, so the Huang–Rhys factor is a lower bound. This isn't the light of a transition within Cu's own d or f shells, which wasn't calculated. In our tests in GaN, this method's emission peaks were 0.15 to 0.9 eV too low.", "With the Fermi level less than 2.48 eV above the valence-band top its energy is below zero, so it would form until it had pushed the Fermi level back.", "The size correction reaches 3.0 eV, so the energy at a charge of +3 is less sure. Each charge's spin was chosen at a k-point that splits degenerate levels, and in PBEsol unless another came close there, so a higher one may be the true one. Only its likeliest places were calculated, so a lower one may have been missed. Only the nearest neighbours are listed, so longer bonds may be left out. HSE06 often makes so wide a gap too narrow, by a few tenths of an eV or, in the widest, by over 2 eV, so levels may lie further from one edge or both than is given, and one just inside the true gap may be missed. The edges' error also passes into the formation energies of charged states, and of those with a shallow or localised carrier."]}, "run_times": {"this_property": ["Our DFT code, r²SCAN single point (3 atoms, 6×6×6 k-mesh): 4 s on 4 vCPUs (AMD EPYC).", "Our DFT code, HSE06 single point with band energies (3 atoms, 5×5×5 k-mesh, bands at 2 k-points): 8 s on 16 vCPUs (AMD EPYC).", "Our DFT code, r²SCAN single point with band energies (3 atoms, 7×7×7 k-mesh, bands at 4 k-points): 4 s on 4 vCPUs (AMD EPYC).", "Our DFT code, r²SCAN DFPT Γ-point phonons, permittivity and Born charges with their ground state (3 atoms, 6×6×6 k-mesh, further k-points of its own for the field's response): 9 s on 4 vCPUs (AMD EPYC).", "pydefect, finite-size charge corrections, 14 runs: 2 to 3 s each on 4 vCPUs, summing to 33 s.", "Its runs, timed or not, include those on the perfect crystal, and any on an element, but not those behind its hull of competing phases."]}}